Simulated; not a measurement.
{"formula": "HoPd2Ge2", "space_group": "I4/mmm", "property": "Bader charges", "method": {"name": "r²SCAN, with Bader's analysis of the density", "program": "our DFT code", "known_error": "In our tests on ten compounds of lanthanides with 4f in the core, our DFT code's charge on the lanthanide was 0.03 to 0.08 e higher than VASP's, and no other element's differed by more."}, "notes": ["A Bader charge is not an oxidation state: in a salt it's usually smaller, and in an alloy it also counts how the atoms share the space.", "Our own script averages the atoms' charges, and gives any maximum of the density on a bond between two like atoms of a non-metal or metalloid to those atoms.", "Electrons between the atoms, as in an electride, count as an atom's unless the density has a maximum there.", "The remaining notes are on the crystal's structure and ground state.", "Ho is calculated as trivalent, with its 4f electrons held in the core, so their moment and levels are left out. Its PAW file is pslibrary's, regenerated with an added f projector that was set by agreement with VASP."], "structure": {"cell": {"a": 4.211, "c": 10.149}, "sites": [["Ho", "2a", 0, 0, 0], ["Pd", "4d", 0, 0.5, 0.25], ["Ge", "4e", 0, 0, 0.3816]], "relaxed_in": "r²SCAN", "starting_structure": "a measured one from the Crystallography Open Database"}, "values": {"mean_charges_e": {"Ho": 1.7, "Pd": -0.62, "Ge": -0.24}, "mean_basin_volumes_Å3": {"Ho": 16.8, "Pd": 18.8, "Ge": 17.7}}, "ground_state": {"method": "r²SCAN", "program": "our DFT code", "energy_above_hull_meV_per_atom": 0, "magnetic_order_without_4f_moments": "none"}, "run_times": {"this_property": ["Our DFT code, r²SCAN single point with Bader charges (5 atoms, 972 k-points): 16 s on 4 vCPUs (AMD EPYC)."]}}